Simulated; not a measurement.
{"film": "amorphous In–Ga oxide (In:Ga = 1:5)", "defect": "an oxygen vacancy", "method": "Plane-wave PAW DFT in VASP 6.6.1, with the potentials In_d, Ga_d_GW, Zn, O and H, at 450 eV, in a periodic amorphous cell of about 72 metal atoms, made self-consistent at the one k-point (¼, ¼, ¼). Each run begins with a rough one in PBEsol, which in a charged cell gives a BRMIX warning, as it starts from neutral atoms. Every run is a single point at a structure that r²SCAN relaxed in our DFT code, in a cell that a learned potential had quenched. A defect's structure is a minimum from a search about one site. It needn't be the lowest there, nor its charge the stable one. The cell has one defect for about 100 O, and a uniform background cancels any charge. Its O are matched to the perfect film's by the least movement, which also names any vacant site, and a distance from the defect is from the nearest of that site and its H. r²SCAN and LAK are meta-GGAs, and HSE06 is a screened hybrid. A quadrupole coupling, as NMR sees it, is C_Q = eQV_zz/h, where V_zz is the largest principal value in size of the electric field gradient at the nucleus, with the atoms at rest and no spin. η is that tensor's asymmetry, from 0 to 1, and near 1 the sign of C_Q means little. Q is 2.85783 for ²H, −25.58 for ¹⁷O, 772 for ¹¹⁵In, 107 for ⁷¹Ga and 122 for ⁶⁷Zn, in mb (Pyykkö, Mol. Phys. 116, 1328, 2018), the last good to 8%. The cores are frozen, so their polarisation is left out. The atoms described are any H, any hydroxyl's O, the nearest metal to any H on metal and, where electrons are trapped, the nearby metal or pair of metals whose spheres gain most s electrons in r²SCAN. Beside an H, those must also match the metals that hold the electrons in our DFT code. If that leaves no O or no metal, the most changed one is added, which is that within 4 Å whose 1s level the defect moves most, up or down. In, Ga and Zn count as bonded to O within 2.65, 2.35 and 2.5 Å, and to H within 2.45, 2.2 and 2.25, and H to O within 1.3.", "film's_making": "The film is modelled by 8 cubic, periodic and stoichiometric cells of 180 atoms, with no surface and no hydrogen of their own. A learned potential cooled each from a melt, at 10 K/ps from 1,900 to 700 K, at no pressure. r²SCAN relaxed the cells to zero pressure, though a cube keeps a shear stress of about 1 GPa, and aged them: it put a vacancy (neutral, and +2) or a proton at each O, or a hydride beside each metal atom, relaxed, undid that and relaxed again, and kept any form that was over 0.04 eV lower with no O–O or metal–metal bond. A wider search can still find lower ones. A sputtered or ALD film isn't made so, and its structure may differ.", "known_errors": "Against PySCF's r²SCAN with all electrons in 11 small molecules, the gradients at In, Ga and Zn were on average 10 to 12% too small with the usual potentials, and 2 to 4% with semicore ones, which free the next s and p shells. With either they were about 4% too small at O, and 3% too large at H. In four cells of amorphous InGaZnO₄, semicore potentials raised In's by 10%, Ga's by 9% and Zn's by 4%. No value here is corrected for that. In five defects' cells with the usual potentials, a cutoff of 600 eV or four k-points moved an element's in r²SCAN by under 1% on average. No larger cell was tried, and no second code has repeated a film.", "lab_check": "Against seven measured couplings of Zn, Ga and O in crystalline oxides and hydroxides, r²SCAN's median miss was 20%, which misses our bar of 15%, LAK's 20% and HSE06's 18%. r²SCAN's were 20 to 26% too small at three Ga, 43% at the one Zn, and up to 17% too large at three O. With semicore potentials, which we tried afterwards, its median miss was 18%. We found none at In or H, or in a film.", "series": "Quadrupole couplings: oxygen vacancies in amorphous In–Ga oxide (In:Ga = 1:5)", "cell": {"name": "cell 8, site 99", "atoms_with_no_defect": "In12 Ga60 O108", "side_Å": 12.98, "film's_density_g/cm³": 5.5}, "charge": "0", "metals_about_the_vacant_site_in_the_perfect_film": "InGa2", "atoms_within_4_Å_of_the_defect_or_described_below,_by_their_numbers_in_this_cell,_xyz_in_Å": "the vacant site: 0.00 0.00 0.00; Ga 26: 0.55 -0.45 -1.45; Ga 41: -0.83 -0.50 1.81; In 5: -0.99 1.73 -0.87; O 74: -1.94 -1.11 0.35; O 178: 1.20 -2.17 -0.93; O 120: 0.87 -0.47 2.53; O 89: -1.34 1.18 2.31; O 108: -0.76 -1.27 -2.54; Ga 66: -1.83 -2.06 -1.26; O 151: 2.17 0.18 -2.15; O 100: -0.13 3.09 0.79; Ga 58: 2.32 -2.29 0.49; O 136: 3.27 -0.73 0.41; O 165: -3.05 0.99 -1.26; Ga 68: 3.30 0.93 -0.60; O 132: -0.22 2.04 -2.93; O 176: 1.17 -2.94 1.82; O 72: 2.40 2.50 -1.18; Ga 53: 1.57 1.88 -2.76; Ga 12: -3.68 -0.35 -0.14; O 111: -1.91 -1.53 2.91; O 102: -1.13 -3.70 -1.00", "nuclei": [{"nucleus": "¹⁷O of atom 74", "is": "the most changed O within 4 Å", "neighbours_(and_how_many_O_each_metal_has)": "Ga at 1.87 Å (4 O), Ga at 1.93 Å (4 O), Ga at 1.95 Å (5 O)", "from_the_defect_Å": 2.26, "in_the_perfect_film": "Ga at 1.86 Å (4 O), Ga at 1.88 Å (5 O), Ga at 2.20 Å (5 O)", "moved_from_there_Å": 0.57, "in_the_perfect_film_in_r²SCAN": {"C_Q_MHz": 3.26, "η": 0.39}, "C_Q_MHz": {"r²SCAN": 5.59, "LAK": 5.36, "HSE06": 5.75}, "η": {"r²SCAN": 0.52, "LAK": 0.53, "HSE06": 0.52}}, {"nucleus": "⁷¹Ga of atom 26", "is": "a metal with a share of the trapped electrons", "neighbours": "O at 1.87, 1.89 and 1.91 Å; nearest metal In at 2.74 Å", "from_the_defect_Å": 1.62, "in_the_perfect_film": "O at 1.87, 1.89, 1.93, 1.97 and 2.04 Å; nearest metal Ga at 2.74 Å", "moved_from_there_Å": 0.27, "s_electrons_gained_in_r²SCAN": 0.14, "in_the_perfect_film_in_r²SCAN": {"C_Q_MHz": 9.4, "η": 0.36}, "C_Q_MHz": {"r²SCAN": 23.9, "LAK": 24.6, "HSE06": 24.6}, "η": {"r²SCAN": 0.13, "LAK": 0.23, "HSE06": 0.14}}, {"nucleus": "¹¹⁵In of atom 5", "is": "a metal with a share of the trapped electrons", "neighbours": "O at 2.14, 2.22, 2.23 and 2.31 Å; nearest metal Ga at 2.74 Å", "from_the_defect_Å": 2.18, "in_the_perfect_film": "O at 2.13, 2.13, 2.18, 2.18 and 2.20 Å; nearest metal Ga at 2.98 Å", "moved_from_there_Å": 0.37, "s_electrons_gained_in_r²SCAN": 0.12, "in_the_perfect_film_in_r²SCAN": {"C_Q_MHz": 235, "η": 0.89}, "C_Q_MHz": {"r²SCAN": -302, "LAK": -312, "HSE06": -322}, "η": {"r²SCAN": 0.27, "LAK": 0.26, "HSE06": 0.27}}], "other_atoms_within_4_Å": {"columns": "the atom (and its neighbours), its distance from the defect in Å, C_Q in MHz in the perfect film in r²SCAN, the same here in r²SCAN, LAK and HSE06, and η here in r²SCAN", "rows": ["Ga 41 (4 O) 2.05 17.1 16.6 16.8 17.3 0.73", "O 178 (Ga3) 2.65 5.61 5.81 5.40 6.03 0.25", "O 120 (InGa2) 2.72 3.81 -4.52 -4.32 -4.64 0.77", "O 89 (Ga3) 2.92 3.09 4.80 4.50 4.98 0.34", "O 108 (Ga3) 2.94 5.52 5.21 4.92 5.35 0.23", "Ga 66 (4 O) 3.04 22.4 -15.8 -15.6 -16.3 0.85", "O 151 (Ga3, was Ga4) 3.06 -2.84 2.88 2.70 2.96 0.58", "O 100 (InGa2) 3.19 3.43 4.24 3.93 4.38 0.26", "Ga 58 (4 O) 3.30 13.6 17.2 17.2 17.7 0.47", "O 136 (InGa2) 3.37 5.00 5.02 4.65 5.23 0.81", "O 165 (InGa2) 3.45 5.98 5.55 5.17 5.75 0.23", "Ga 68 (5 O) 3.48 13.5 10.5 10.6 11.0 0.90", "O 132 (InGa2) 3.57 3.99 5.29 4.90 5.50 0.74", "O 176 (Ga3) 3.65 4.44 4.58 4.34 4.67 0.77", "O 72 (InGa2) 3.66 5.40 5.29 4.95 5.49 0.14", "Ga 53 (4 O) 3.69 -26.7 20.7 20.7 21.7 0.94", "Ga 12 (5 O) 3.70 -13.1 -9.7 -9.6 -9.9 0.12", "O 111 (Ga3) 3.80 5.13 4.82 4.48 5.03 0.56", "O 102 (Ga3) 4.00 5.92 6.18 5.76 6.38 0.10"]}, "run_times": ["r²SCAN ground state, with core levels and field gradients, in VASP, 2 runs (179 to 180 atoms): 610 to 735 s each on 16 vCPUs (AMD EPYC, Intel Xeon).", "LAK ground state, with core levels and field gradients, in VASP (179 atoms): 675 s on 16 vCPUs (AMD EPYC).", "HSE06 ground state, with core levels and field gradients, in VASP (179 atoms): 2,599 s on 16 vCPUs (Intel Xeon)."]}